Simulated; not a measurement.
{"material": "amorphous Al₀.₉Y₀.₁O₁.₅ on 4H-SiC", "family": "amorphous insulators on GaN and silicon carbide", "design": {"channel": "4H-SiC", "host": "Al", "guest": "Y", "share": 0.1, "nitrogen": 0}, "what": "one periodic stack of amorphous Al₀.₉Y₀.₁O₁.₅ and 4H-SiC(0001), with two interfaces", "formula": "Al40Y4C120H24O78Si120", "method": "Quenched from the melt with the learned potential PET-MAD, and partly relaxed in r²SCAN with the channel's inner planes held. The barriers use this stack's line-up, HSE06 edges for the channel, and dielectric-dependent PBE0 edges for the vibrating glass. The channel is two mirrored halves, whose backs are capped with hydrogen and face each other across a gap.", "check_against_measurements": {"summary": "Barriers for holes were compared with 18 photoemission values from three groups, mostly of simple oxides on GaN. A change of insulator within one group's values was 0.63 eV off, against 1.03 eV for predicting no change, but among the metal oxides alone it was hardly better than predicting no change. Barriers for electrons failed the same check (1.6 eV off, no better than no change), and oxynitrides, the interface's own dipole and the other properties are unchecked.", "properties": {"barrier for holes": {"bar": "missed, with an error in a change of 0.63 eV, where 0.5 was allowed and predicting no change gives 1.03", "least_change_taken_as_resolved": "0.65 eV"}}, "failed": {"barrier for electrons": "an error in a change of 1.63 eV, against a bar of 0.50 and 1.60 for predicting no change"}}, "known_limit": "Against 12 measured cases on GaN and SiC, ten of this method's conduction edges were within about 0.8 eV, as often high as low. MgO's was about 3 eV too low, and that of an oxide of Al and Ti 1.5 eV too high. So a change in the barrier for electrons between insulators was no better than predicting none.", "caveats": ["By our own rule, a cell is partly crystallised if its cations' strongest Bragg peak is over half a perfect crystal's. Glassy ones have 0.15 to 0.4 of it, and some lie between.", "The hybrid's gaps of these glasses can miss those of real films by about 2 eV either way. Silica's is 9.9 eV against a measured 8.9 (Afanas'ev and Stesmans, 2000), and MgO's barriers on GaN are 2.3 eV for holes and 0.1 for electrons, against a measured 1.2 and 2.8 (Supardan and colleagues, 2019)."], "against_photoemission": "This very pair wasn't compared. In the check's Al₂O₃ on 4H-SiC, the insulator's conduction edge over the channel's valence edge is 0.82 eV below one group's measured value, and the barrier for holes is 0.71 eV above one group's measured value. This design may miss by another amount.", "quench_ps": 13.8, "partly_crystallised": false, "strongest_bragg_peak_of_the_cations": 0.206, "barriers_ev": {"electrons": 1.371, "holes": 2.537}, "r2scan_gap_at_one_k_point_ev": 2.895, "largest_force_left_ev_angstrom": 0.112, "structure_from_learned_potential": {"lattice_angstrom": [[9.228, 5.328, 0.0], [-9.228, 5.328, 0.0], [0.0, 0.0, 44.712]], "sites_fractional": [["Si", 0.0032, 0.5043, 0.6109], ["Si", 0.1651, 0.8292, 0.6146], ["Si", 0.9978, 0.0056, 0.6115], ["Si", 0.1733, 0.3353, 0.6133], ["Si", 0.3381, 0.6673, 0.6135], ["Si", 0.3288, 0.1646, 0.6126], ["Si", 0.5018, 0.5042, 0.6129], ["Si", 0.6703, 0.8469, 0.6142], ["Si", 0.4956, 0.9999, 0.6132], ["Si", 0.668, 0.3364, 0.612], ["Si", 0.832, 0.6689, 0.6132], ["Si", 0.8364, 0.1725, 0.6117], ["C", 0.17, 0.669, 0.5992], ["C", 0.3295, 0.9981, 0.5994], ["C", 0.1672, 0.1677, 0.5978], ["C", 0.3358, 0.5019, 0.5987], ["C", 0.5001, 0.8368, 0.5993], ["C", 0.4992, 0.3331, 0.5996], ["C", 0.668, 0.6741, 0.5996], ["C", 0.8344, 0.0064, 0.5975], ["C", 0.6656, 0.1679, 0.5997], ["C", 0.834, 0.5023, 0.5981], ["C", 0.001, 0.8354, 0.6006], ["C", 0.0044, 0.3373, 0.5989], ["Si", 0.1676, 0.6675, 0.5566], ["Si", 0.3321, 0.9991, 0.5568], ["Si", 0.1668, 0.167, 0.5562], ["Si", 0.3339, 0.5004, 0.5567], ["Si", 0.5001, 0.8337, 0.5569], ["Si", 0.4997, 0.3332, 0.5567], ["Si", 0.6668, 0.6685, 0.5571], ["Si", 0.8332, 0.0009, 0.556], ["Si", 0.6662, 0.1666, 0.5566], ["Si", 0.833, 0.5003, 0.5561], ["Si", 0.0004, 0.8337, 0.5571], ["Si", 0.0011, 0.3338, 0.5565], ["C", 0.1667, 0.5, 0.5426], ["C", 0.3333, 0.8333, 0.5426], ["C", 0.1667, 1.0, 0.5426], ["C", 0.3333, 0.3333, 0.5426], ["C", 0.5, 0.6667, 0.5426], ["C", 0.5, 0.1667, 0.5426], ["C", 0.6667, 0.5, 0.5426], ["C", 0.8333, 0.8333, 0.5426], ["C", 0.6667, 1.0, 0.5426], ["C", 0.8333, 0.3333, 0.5426], ["C", 0.0, 0.6667, 0.5426], ["C", 0.0, 0.1667, 0.5426], ["Si", 0.1667, 0.5, 0.5003], ["Si", 0.3333, 0.8333, 0.5003], ["Si", 0.1667, 1.0, 0.5003], ["Si", 0.3333, 0.3333, 0.5003], ["Si", 0.5, 0.6667, 0.5003], ["Si", 0.5, 0.1667, 0.5003], ["Si", 0.6667, 0.5, 0.5003], ["Si", 0.8333, 0.8333, 0.5003], ["Si", 0.6667, 1.0, 0.5003], ["Si", 0.8333, 0.3333, 0.5003], ["Si", 0.0, 0.6667, 0.5003], ["Si", 0.0, 0.1667, 0.5003], ["C", 0.1667, 0.6667, 0.4862], ["C", 0.3333, 0.0, 0.4862], ["C", 0.1667, 0.1667, 0.4862], ["C", 0.3333, 0.5, 0.4862], ["C", 0.5, 0.8333, 0.4862], ["C", 0.5, 0.3333, 0.4862], ["C", 0.6667, 0.6667, 0.4862], ["C", 0.8333, 0.0, 0.4862], ["C", 0.6667, 0.1667, 0.4862], ["C", 0.8333, 0.5, 0.4862], ["C", 0.0, 0.8333, 0.4862], ["C", 0.0, 0.3333, 0.4862], ["Si", 0.1667, 0.6667, 0.444], ["Si", 0.3333, 0.0, 0.444], ["Si", 0.1667, 0.1667, 0.444], ["Si", 0.3333, 0.5, 0.444], ["Si", 0.5, 0.8333, 0.444], ["Si", 0.5, 0.3333, 0.444], ["Si", 0.6667, 0.6667, 0.444], ["Si", 0.8333, 0.0, 0.444], ["Si", 0.6667, 0.1667, 0.444], ["Si", 0.8333, 0.5, 0.444], ["Si", 0.0, 0.8333, 0.444], ["Si", 0.0, 0.3333, 0.444], ["C", 1.0, 0.5, 0.43], ["C", 0.1667, 0.8333, 0.43], ["C", 0.0, 0.0, 0.43], ["C", 0.1667, 0.3333, 0.43], ["C", 0.3333, 0.6667, 0.43], ["C", 0.3333, 0.1667, 0.43], ["C", 0.5, 0.5, 0.43], ["C", 0.6667, 0.8333, 0.43], ["C", 0.5, 1.0, 0.43], ["C", 0.6667, 0.3333, 0.43], ["C", 0.8333, 0.6667, 0.43], ["C", 0.8333, 0.1667, 0.43], ["Si", 1.0, 0.5, 0.3877], ["Si", 0.1667, 0.8333, 0.3877], ["Si", 0.0, 0.0, 0.3877], ["Si", 0.1667, 0.3333, 0.3877], ["Si", 0.3333, 0.6667, 0.3877], ["Si", 0.3333, 0.1667, 0.3877], ["Si", 0.5, 0.5, 0.3877], ["Si", 0.6667, 0.8333, 0.3877], ["Si", 0.5, 1.0, 0.3877], ["Si", 0.6667, 0.3333, 0.3877], ["Si", 0.8333, 0.6667, 0.3877], ["Si", 0.8333, 0.1667, 0.3877], ["C", 0.1667, 0.6667, 0.3735], ["C", 0.3333, 0.0, 0.3735], ["C", 0.1667, 0.1667, 0.3735], ["C", 0.3333, 0.5, 0.3735], ["C", 0.5, 0.8333, 0.3735], ["C", 0.5, 0.3333, 0.3735], ["C", 0.6667, 0.6667, 0.3735], ["C", 0.8333, 0.0, 0.3735], ["C", 0.6667, 0.1667, 0.3735], ["C", 0.8333, 0.5, 0.3735], ["C", 0.0, 0.8333, 0.3735], ["C", 0.0, 0.3333, 0.3735], ["H", 0.1667, 0.6667, 0.3496], ["H", 0.3333, 0.0, 0.3496], ["H", 0.1667, 0.1667, 0.3496], ["H", 0.3333, 0.5, 0.3496], ["H", 0.5, 0.8333, 0.3496], ["H", 0.5, 0.3333, 0.3496], ["H", 0.6667, 0.6667, 0.3496], ["H", 0.8333, 0.0, 0.3496], ["H", 0.6667, 0.1667, 0.3496], ["H", 0.8333, 0.5, 0.3496], ["H", 0.0, 0.8333, 0.3496], ["H", 0.0, 0.3333, 0.3496], ["Si", 0.0005, 0.4989, 1.0], ["Si", 0.1686, 0.8416, 0.9981], ["Si", 0.0094, 0.0081, 0.0035], ["Si", 0.172, 0.3407, 0.0009], ["Si", 0.3332, 0.6727, 0.0016], ["Si", 0.3381, 0.1706, 0.0015], ["Si", 0.4975, 0.5063, 0.9984], ["Si", 0.6751, 0.8364, 0.9988], ["Si", 0.5034, 0.0049, 0.9987], ["Si", 0.666, 0.3357, 0.0002], ["Si", 0.8376, 0.6712, 0.0002], ["Si", 0.844, 0.17, 0.9978], ["C", 0.1632, 0.6707, 0.0133], ["C", 0.3368, 0.0024, 0.0144], ["C", 0.1744, 0.1753, 0.0154], ["C", 0.3351, 0.5052, 0.0152], ["C", 0.5072, 0.8392, 0.0127], ["C", 0.5027, 0.3398, 0.0136], ["C", 0.6685, 0.6686, 0.0131], ["C", 0.8373, 0.0038, 0.0138], ["C", 0.6739, 0.1709, 0.0122], ["C", 0.8347, 0.5011, 0.0137], ["C", 0.0024, 0.8369, 0.0146], ["C", 0.0027, 0.3353, 0.014], ["Si", 0.1654, 0.6675, 0.0559], ["Si", 0.3338, 0.9998, 0.0562], ["Si", 0.1685, 0.1685, 0.0571], ["Si", 0.3338, 0.5005, 0.0567], ["Si", 0.5018, 0.8346, 0.0557], ["Si", 0.5005, 0.3348, 0.0562], ["Si", 0.6665, 0.6669, 0.0559], ["Si", 0.8331, 0.0006, 0.0563], ["Si", 0.6683, 0.1673, 0.0556], ["Si", 0.8336, 0.5, 0.0563], ["Si", 0.0006, 0.8335, 0.0565], ["Si", 0.0, 0.3335, 0.0564], ["C", 0.1667, 0.5, 0.0703], ["C", 0.3333, 0.8333, 0.0703], ["C", 0.1667, 1.0, 0.0703], ["C", 0.3333, 0.3333, 0.0703], ["C", 0.5, 0.6667, 0.0703], ["C", 0.5, 0.1667, 0.0703], ["C", 0.6667, 0.5, 0.0703], ["C", 0.8333, 0.8333, 0.0703], ["C", 0.6667, 1.0, 0.0703], ["C", 0.8333, 0.3333, 0.0703], ["C", 0.0, 0.6667, 0.0703], ["C", 0.0, 0.1667, 0.0703], ["Si", 0.1667, 0.5, 0.1126], ["Si", 0.3333, 0.8333, 0.1126], ["Si", 0.1667, 1.0, 0.1126], ["Si", 0.3333, 0.3333, 0.1126], ["Si", 0.5, 0.6667, 0.1126], ["Si", 0.5, 0.1667, 0.1126], ["Si", 0.6667, 0.5, 0.1126], ["Si", 0.8333, 0.8333, 0.1126], ["Si", 0.6667, 1.0, 0.1126], ["Si", 0.8333, 0.3333, 0.1126], ["Si", 0.0, 0.6667, 0.1126], ["Si", 0.0, 0.1667, 0.1126], ["C", 0.1667, 0.6667, 0.1267], ["C", 0.3333, 0.0, 0.1267], ["C", 0.1667, 0.1667, 0.1267], ["C", 0.3333, 0.5, 0.1267], ["C", 0.5, 0.8333, 0.1267], ["C", 0.5, 0.3333, 0.1267], ["C", 0.6667, 0.6667, 0.1267], ["C", 0.8333, 0.0, 0.1267], ["C", 0.6667, 0.1667, 0.1267], ["C", 0.8333, 0.5, 0.1267], ["C", 0.0, 0.8333, 0.1267], ["C", 0.0, 0.3333, 0.1267], ["Si", 0.1667, 0.6667, 0.1689], ["Si", 0.3333, 0.0, 0.1689], ["Si", 0.1667, 0.1667, 0.1689], ["Si", 0.3333, 0.5, 0.1689], ["Si", 0.5, 0.8333, 0.1689], ["Si", 0.5, 0.3333, 0.1689], ["Si", 0.6667, 0.6667, 0.1689], ["Si", 0.8333, 0.0, 0.1689], ["Si", 0.6667, 0.1667, 0.1689], ["Si", 0.8333, 0.5, 0.1689], ["Si", 0.0, 0.8333, 0.1689], ["Si", 0.0, 0.3333, 0.1689], ["C", 1.0, 0.5, 0.1829], ["C", 0.1667, 0.8333, 0.1829], ["C", 0.0, 0.0, 0.1829], ["C", 0.1667, 0.3333, 0.1829], ["C", 0.3333, 0.6667, 0.1829], ["C", 0.3333, 0.1667, 0.1829], ["C", 0.5, 0.5, 0.1829], ["C", 0.6667, 0.8333, 0.1829], ["C", 0.5, 1.0, 0.1829], ["C", 0.6667, 0.3333, 0.1829], ["C", 0.8333, 0.6667, 0.1829], ["C", 0.8333, 0.1667, 0.1829], ["Si", 1.0, 0.5, 0.2252], ["Si", 0.1667, 0.8333, 0.2252], ["Si", 0.0, 0.0, 0.2252], ["Si", 0.1667, 0.3333, 0.2252], ["Si", 0.3333, 0.6667, 0.2252], ["Si", 0.3333, 0.1667, 0.2252], ["Si", 0.5, 0.5, 0.2252], ["Si", 0.6667, 0.8333, 0.2252], ["Si", 0.5, 1.0, 0.2252], ["Si", 0.6667, 0.3333, 0.2252], ["Si", 0.8333, 0.6667, 0.2252], ["Si", 0.8333, 0.1667, 0.2252], ["C", 0.1667, 0.6667, 0.2394], ["C", 0.3333, 0.0, 0.2394], ["C", 0.1667, 0.1667, 0.2394], ["C", 0.3333, 0.5, 0.2394], ["C", 0.5, 0.8333, 0.2394], ["C", 0.5, 0.3333, 0.2394], ["C", 0.6667, 0.6667, 0.2394], ["C", 0.8333, 0.0, 0.2394], ["C", 0.6667, 0.1667, 0.2394], ["C", 0.8333, 0.5, 0.2394], ["C", 0.0, 0.8333, 0.2394], ["C", 0.0, 0.3333, 0.2394], ["H", 0.1667, 0.6667, 0.2633], ["H", 0.3333, 0.0, 0.2633], ["H", 0.1667, 0.1667, 0.2633], ["H", 0.3333, 0.5, 0.2633], ["H", 0.5, 0.8333, 0.2633], ["H", 0.5, 0.3333, 0.2633], ["H", 0.6667, 0.6667, 0.2633], ["H", 0.8333, 0.0, 0.2633], ["H", 0.6667, 0.1667, 0.2633], ["H", 0.8333, 0.5, 0.2633], ["H", 0.0, 0.8333, 0.2633], ["H", 0.0, 0.3333, 0.2633], ["O", 0.1674, 0.8151, 0.653], ["Al", 0.5248, 0.9445, 0.6826], ["O", 0.4441, 0.6765, 0.9164], ["O", 0.0306, 0.0303, 0.9675], ["O", 0.6514, 0.3357, 0.8068], ["O", 0.6916, 0.6924, 0.9008], ["O", 0.4624, 0.066, 0.8622], ["O", 0.6868, 0.3532, 0.6504], ["O", 0.1533, 0.0187, 0.6926], ["O", 0.7456, 0.9685, 0.9137], ["O", 0.1858, 0.2581, 0.761], ["O", 0.0672, 0.1961, 0.8469], ["O", 0.0282, 0.4526, 0.7604], ["Al", 0.7116, 0.2135, 0.8301], ["Y", 0.0961, 0.8103, 0.7978], ["Al", 0.3136, 0.8945, 0.8538], ["O", 0.1427, 0.8874, 0.8584], ["O", 0.6875, 0.8961, 0.649], ["Al", 0.3042, 0.6084, 0.8293], ["O", 0.3795, 0.9595, 0.7023], ["O", 0.1724, 0.3599, 0.964], ["Al", 0.4961, 0.156, 0.9418], ["O", 0.8387, 0.5238, 0.9105], ["O", 0.4722, 0.0015, 0.65], ["Al", 0.9901, 0.8854, 0.7094], ["Al", 0.3377, 0.4157, 0.7765], ["Al", 0.1436, 0.161, 0.6693], ["Y", 0.7114, 0.8169, 0.8355], ["O", 0.8231, 0.6513, 0.6494], ["O", 0.7563, 0.3685, 0.8569], ["O", 0.8928, 0.4408, 0.6989], ["Al", 0.0292, 0.3537, 0.9381], ["Al", 0.2528, 0.3457, 0.8492], ["O", 0.9082, 0.3152, 0.8205], ["Al", 0.9866, 0.4696, 0.7986], ["O", 0.48, 0.9259, 0.7602], ["O", 0.6862, 0.5913, 0.8476], ["Al", 0.2961, 0.586, 0.8882], ["O", 0.9901, 0.9243, 0.7493], ["Al", 0.3595, 0.6169, 0.6862], ["O", 0.3414, 0.1662, 0.9647], ["Al", 0.4022, 0.1713, 0.8804], ["O", 0.8816, 0.1697, 0.9601], ["Al", 0.972, 0.2832, 0.8572], ["O", 0.6459, 0.1981, 0.9131], ["O", 0.3213, 0.4458, 0.8148], ["Al", 0.8054, 0.8528, 0.7629], ["Al", 0.8367, 0.5433, 0.7207], ["O", 0.9268, 0.588, 0.8138], ["Al", 0.5411, 0.5385, 0.7281], ["O", 0.4983, 0.4211, 0.7608], ["Al", 0.4725, 0.9, 0.8], ["Y", 0.1216, 0.3673, 0.7245], ["O", 0.314, 0.7284, 0.8634], ["Al", 0.7088, 0.3646, 0.8936], ["O", 0.3378, 0.0866, 0.9158], ["O", 0.3467, 0.665, 0.6493], ["O", 0.1139, 0.023, 0.8055], ["O", 0.5015, 0.7839, 0.6997], ["Al", 0.6261, 0.781, 0.9243], ["O", 0.9706, 0.4674, 0.9618], ["O", 0.1889, 0.4846, 0.9186], ["O", 0.809, 0.8016, 0.7983], ["Al", 0.6384, 0.3655, 0.7679], ["Al", 0.8426, 0.3459, 0.6656], ["O", 0.1759, 0.6067, 0.8037], ["Al", 0.8455, 0.0386, 0.6732], ["O", 0.1894, 0.3242, 0.649], ["O", 0.711, 0.847, 0.9614], ["O", 0.66, 0.7224, 0.7395], ["O", 0.8412, 0.1926, 0.6493], ["O", 0.7939, 0.5279, 0.7575], ["Al", 0.6622, 0.0805, 0.7627], ["O", 0.5396, 0.3592, 0.8911], ["O", 0.2844, 0.1969, 0.8578], ["Al", 0.3367, 0.936, 0.7419], ["O", 0.661, 0.3413, 0.9622], ["Al", 0.1502, 0.0815, 0.7677], ["O", 0.9826, 0.7119, 0.7048], ["O", 0.9162, 0.9116, 0.8572], ["O", 0.6525, 0.2269, 0.7505], ["O", 0.1601, 0.4575, 0.8575], ["Al", 0.6785, 0.876, 0.7173], ["Al", 0.7537, 0.1248, 0.8989], ["Al", 0.3339, 0.5413, 0.9459], ["O", 0.3188, 0.8928, 0.8143], ["O", 0.3213, 0.6714, 0.9663], ["O", 0.7568, 0.9872, 0.7525], ["O", 0.1653, 0.866, 0.9622], ["Al", 0.7535, 0.4904, 0.8294], ["O", 0.9889, 0.0285, 0.6476], ["Al", 0.6657, 0.5097, 0.6653], ["O", 0.8367, 0.8953, 0.698], ["Al", 0.8869, 0.0033, 0.9424], ["O", 0.0169, 0.9662, 0.9184], ["O", 0.8425, 0.6584, 0.964], ["Al", 0.5716, 0.5339, 0.8802], ["Al", 0.2848, 0.9895, 0.6725], ["O", 0.1868, 0.5862, 0.6993], ["O", 0.4823, 0.7546, 0.8163], ["O", 0.7016, 0.0418, 0.6971], ["Al", 0.203, 0.6139, 0.7637], ["O", 0.5151, 0.5003, 0.649], ["O", 0.2868, 0.0508, 0.7572], ["Al", 0.179, 0.0188, 0.9428], ["O", 0.4764, 0.5176, 0.9623], ["O", 0.3989, 0.5043, 0.871], ["Al", 0.0667, 0.6318, 0.6806], ["O", 0.508, 0.0242, 0.9627], ["Y", 0.9376, 0.78, 0.8898], ["Al", 0.0989, 0.0432, 0.8449], ["O", 0.7699, 0.1297, 0.8596], ["O", 0.3196, 0.5495, 0.7569], ["O", 0.0205, 0.1845, 0.694], ["O", 0.936, 0.2724, 0.9026], ["O", 0.3826, 0.485, 0.7055], ["O", 0.6663, 0.5112, 0.7041], ["O", 0.1927, 0.7666, 0.755], ["Al", 0.828, 0.5025, 0.9489], ["O", 0.9966, 0.5037, 0.6483], ["O", 0.3032, 0.1418, 0.6497], ["O", 0.6435, 0.0635, 0.8038]]}, "structure_after_r2scan": {"lattice_angstrom": [[9.228, 5.328, 0.0], [-9.228, 5.328, 0.0], [0.0, 0.0, 44.712]], "sites_fractional": [["Si", 0.0009, 0.5006, 0.6111], ["Si", 0.1631, 0.8258, 0.6145], ["Si", 0.9956, 0.0014, 0.6114], ["Si", 0.171, 0.331, 0.6137], ["Si", 0.3355, 0.6634, 0.6136], ["Si", 0.3268, 0.1608, 0.6128], ["Si", 0.4997, 0.5009, 0.613], ["Si", 0.6679, 0.8424, 0.6139], ["Si", 0.4937, 0.9962, 0.6134], ["Si", 0.666, 0.3328, 0.6118], ["Si", 0.8298, 0.665, 0.6133], ["Si", 0.8342, 0.1681, 0.6118], ["C", 0.1678, 0.6654, 0.5993], ["C", 0.3285, 0.9955, 0.5994], ["C", 0.1654, 0.1642, 0.5979], ["C", 0.3335, 0.4982, 0.5988], ["C", 0.4979, 0.8332, 0.5993], ["C", 0.4972, 0.3299, 0.5997], ["C", 0.6661, 0.6707, 0.5995], ["C", 0.8326, 0.0027, 0.5975], ["C", 0.6637, 0.1645, 0.5997], ["C", 0.8325, 0.4992, 0.5981], ["C", 0.9989, 0.832, 0.6005], ["C", 0.0024, 0.3339, 0.5991], ["Si", 0.1673, 0.6669, 0.5568], ["Si", 0.3318, 0.9986, 0.5569], ["Si", 0.1667, 0.1665, 0.5563], ["Si", 0.3335, 0.4998, 0.5568], ["Si", 0.4996, 0.8331, 0.557], ["Si", 0.4992, 0.3325, 0.5569], ["Si", 0.6665, 0.668, 0.5572], ["Si", 0.833, 0.0005, 0.5561], ["Si", 0.6658, 0.1659, 0.5567], ["Si", 0.8329, 0.4999, 0.5563], ["Si", 0.0, 0.833, 0.5572], ["Si", 0.001, 0.3333, 0.5567], ["C", 0.1667, 0.5, 0.5426], ["C", 0.3333, 0.8333, 0.5426], ["C", 0.1667, 1.0, 0.5426], ["C", 0.3333, 0.3333, 0.5426], ["C", 0.5, 0.6667, 0.5426], ["C", 0.5, 0.1667, 0.5426], ["C", 0.6667, 0.5, 0.5426], ["C", 0.8333, 0.8333, 0.5426], ["C", 0.6667, 1.0, 0.5426], ["C", 0.8333, 0.3333, 0.5426], ["C", 0.0, 0.6667, 0.5426], ["C", 0.0, 0.1667, 0.5426], ["Si", 0.1667, 0.5, 0.5003], ["Si", 0.3333, 0.8333, 0.5003], ["Si", 0.1667, 1.0, 0.5003], ["Si", 0.3333, 0.3333, 0.5003], ["Si", 0.5, 0.6667, 0.5003], ["Si", 0.5, 0.1667, 0.5003], ["Si", 0.6667, 0.5, 0.5003], ["Si", 0.8333, 0.8333, 0.5003], ["Si", 0.6667, 1.0, 0.5003], ["Si", 0.8333, 0.3333, 0.5003], ["Si", 0.0, 0.6667, 0.5003], ["Si", 0.0, 0.1667, 0.5003], ["C", 0.1667, 0.6667, 0.4862], ["C", 0.3333, 0.0, 0.4862], ["C", 0.1667, 0.1667, 0.4862], ["C", 0.3333, 0.5, 0.4862], ["C", 0.5, 0.8333, 0.4862], ["C", 0.5, 0.3333, 0.4862], ["C", 0.6667, 0.6667, 0.4862], ["C", 0.8333, 0.0, 0.4862], ["C", 0.6667, 0.1667, 0.4862], ["C", 0.8333, 0.5, 0.4862], ["C", 0.0, 0.8333, 0.4862], ["C", 0.0, 0.3333, 0.4862], ["Si", 0.1667, 0.6667, 0.444], ["Si", 0.3333, 0.0, 0.444], ["Si", 0.1667, 0.1667, 0.444], ["Si", 0.3333, 0.5, 0.444], ["Si", 0.5, 0.8333, 0.444], ["Si", 0.5, 0.3333, 0.444], ["Si", 0.6667, 0.6667, 0.444], ["Si", 0.8333, 0.0, 0.444], ["Si", 0.6667, 0.1667, 0.444], ["Si", 0.8333, 0.5, 0.444], ["Si", 0.0, 0.8333, 0.444], ["Si", 0.0, 0.3333, 0.444], ["C", 1.0, 0.5, 0.43], ["C", 0.1667, 0.8333, 0.43], ["C", 0.0, 0.0, 0.43], ["C", 0.1667, 0.3333, 0.43], ["C", 0.3333, 0.6667, 0.43], ["C", 0.3333, 0.1667, 0.43], ["C", 0.5, 0.5, 0.43], ["C", 0.6667, 0.8333, 0.43], ["C", 0.5, 1.0, 0.43], ["C", 0.6667, 0.3333, 0.43], ["C", 0.8333, 0.6667, 0.43], ["C", 0.8333, 0.1667, 0.43], ["Si", 1.0, 0.5, 0.3877], ["Si", 0.1667, 0.8333, 0.3877], ["Si", 0.0, 0.0, 0.3877], ["Si", 0.1667, 0.3333, 0.3877], ["Si", 0.3333, 0.6667, 0.3877], ["Si", 0.3333, 0.1667, 0.3877], ["Si", 0.5, 0.5, 0.3877], ["Si", 0.6667, 0.8333, 0.3877], ["Si", 0.5, 1.0, 0.3877], ["Si", 0.6667, 0.3333, 0.3877], ["Si", 0.8333, 0.6667, 0.3877], ["Si", 0.8333, 0.1667, 0.3877], ["C", 0.1667, 0.6667, 0.3735], ["C", 0.3333, 0.0, 0.3735], ["C", 0.1667, 0.1667, 0.3735], ["C", 0.3333, 0.5, 0.3735], ["C", 0.5, 0.8333, 0.3735], ["C", 0.5, 0.3333, 0.3735], ["C", 0.6667, 0.6667, 0.3735], ["C", 0.8333, 0.0, 0.3735], ["C", 0.6667, 0.1667, 0.3735], ["C", 0.8333, 0.5, 0.3735], ["C", 0.0, 0.8333, 0.3735], ["C", 0.0, 0.3333, 0.3735], ["H", 0.1667, 0.6667, 0.3496], ["H", 0.3333, 0.0, 0.3496], ["H", 0.1667, 0.1667, 0.3496], ["H", 0.3333, 0.5, 0.3496], ["H", 0.5, 0.8333, 0.3496], ["H", 0.5, 0.3333, 0.3496], ["H", 0.6667, 0.6667, 0.3496], ["H", 0.8333, 0.0, 0.3496], ["H", 0.6667, 0.1667, 0.3496], ["H", 0.8333, 0.5, 0.3496], ["H", 0.0, 0.8333, 0.3496], ["H", 0.0, 0.3333, 0.3496], ["Si", 0.9983, 0.4955, 0.9999], ["Si", 0.1665, 0.838, 0.9984], ["Si", 0.0069, 0.0046, 0.0032], ["Si", 0.1697, 0.3372, 0.0011], ["Si", 0.3314, 0.6697, 0.0013], ["Si", 0.3356, 0.1672, 0.0014], ["Si", 0.4954, 0.503, 0.9984], ["Si", 0.6725, 0.8324, 0.999], ["Si", 0.5009, 0.0013, 0.9989], ["Si", 0.6633, 0.3319, 0.0001], ["Si", 0.8353, 0.6675, 0.0], ["Si", 0.8412, 0.1661, 0.998], ["C", 0.1619, 0.6676, 0.0132], ["C", 0.3348, 0.9997, 0.0145], ["C", 0.1721, 0.1719, 0.0153], ["C", 0.3332, 0.5025, 0.0152], ["C", 0.5049, 0.836, 0.0128], ["C", 0.5004, 0.3366, 0.0135], ["C", 0.6668, 0.6653, 0.0132], ["C", 0.8351, 0.0003, 0.0138], ["C", 0.6718, 0.1679, 0.0123], ["C", 0.8328, 0.498, 0.0136], ["C", 0.0001, 0.8339, 0.0145], ["C", 0.0006, 0.3323, 0.014], ["Si", 0.165, 0.6669, 0.0558], ["Si", 0.3333, 0.9993, 0.0562], ["Si", 0.1683, 0.1681, 0.0569], ["Si", 0.3334, 0.5001, 0.0566], ["Si", 0.5014, 0.8341, 0.0557], ["Si", 0.5, 0.3343, 0.056], ["Si", 0.6662, 0.6663, 0.0558], ["Si", 0.8328, 1.0, 0.0563], ["Si", 0.6682, 0.1669, 0.0555], ["Si", 0.8332, 0.4995, 0.0562], ["Si", 0.0, 0.8329, 0.0564], ["Si", 0.9997, 0.3331, 0.0563], ["C", 0.1667, 0.5, 0.0703], ["C", 0.3333, 0.8333, 0.0703], ["C", 0.1667, 1.0, 0.0703], ["C", 0.3333, 0.3333, 0.0703], ["C", 0.5, 0.6667, 0.0703], ["C", 0.5, 0.1667, 0.0703], ["C", 0.6667, 0.5, 0.0703], ["C", 0.8333, 0.8333, 0.0703], ["C", 0.6667, 1.0, 0.0703], ["C", 0.8333, 0.3333, 0.0703], ["C", 0.0, 0.6667, 0.0703], ["C", 0.0, 0.1667, 0.0703], ["Si", 0.1667, 0.5, 0.1126], ["Si", 0.3333, 0.8333, 0.1126], ["Si", 0.1667, 1.0, 0.1126], ["Si", 0.3333, 0.3333, 0.1126], ["Si", 0.5, 0.6667, 0.1126], ["Si", 0.5, 0.1667, 0.1126], ["Si", 0.6667, 0.5, 0.1126], ["Si", 0.8333, 0.8333, 0.1126], ["Si", 0.6667, 1.0, 0.1126], ["Si", 0.8333, 0.3333, 0.1126], ["Si", 0.0, 0.6667, 0.1126], ["Si", 0.0, 0.1667, 0.1126], ["C", 0.1667, 0.6667, 0.1267], ["C", 0.3333, 0.0, 0.1267], ["C", 0.1667, 0.1667, 0.1267], ["C", 0.3333, 0.5, 0.1267], ["C", 0.5, 0.8333, 0.1267], ["C", 0.5, 0.3333, 0.1267], ["C", 0.6667, 0.6667, 0.1267], ["C", 0.8333, 0.0, 0.1267], ["C", 0.6667, 0.1667, 0.1267], ["C", 0.8333, 0.5, 0.1267], ["C", 0.0, 0.8333, 0.1267], ["C", 0.0, 0.3333, 0.1267], ["Si", 0.1667, 0.6667, 0.1689], ["Si", 0.3333, 0.0, 0.1689], ["Si", 0.1667, 0.1667, 0.1689], ["Si", 0.3333, 0.5, 0.1689], ["Si", 0.5, 0.8333, 0.1689], ["Si", 0.5, 0.3333, 0.1689], ["Si", 0.6667, 0.6667, 0.1689], ["Si", 0.8333, 0.0, 0.1689], ["Si", 0.6667, 0.1667, 0.1689], ["Si", 0.8333, 0.5, 0.1689], ["Si", 0.0, 0.8333, 0.1689], ["Si", 0.0, 0.3333, 0.1689], ["C", 1.0, 0.5, 0.1829], ["C", 0.1667, 0.8333, 0.1829], ["C", 0.0, 0.0, 0.1829], ["C", 0.1667, 0.3333, 0.1829], ["C", 0.3333, 0.6667, 0.1829], ["C", 0.3333, 0.1667, 0.1829], ["C", 0.5, 0.5, 0.1829], ["C", 0.6667, 0.8333, 0.1829], ["C", 0.5, 1.0, 0.1829], ["C", 0.6667, 0.3333, 0.1829], ["C", 0.8333, 0.6667, 0.1829], ["C", 0.8333, 0.1667, 0.1829], ["Si", 1.0, 0.5, 0.2252], ["Si", 0.1667, 0.8333, 0.2252], ["Si", 0.0, 0.0, 0.2252], ["Si", 0.1667, 0.3333, 0.2252], ["Si", 0.3333, 0.6667, 0.2252], ["Si", 0.3333, 0.1667, 0.2252], ["Si", 0.5, 0.5, 0.2252], ["Si", 0.6667, 0.8333, 0.2252], ["Si", 0.5, 1.0, 0.2252], ["Si", 0.6667, 0.3333, 0.2252], ["Si", 0.8333, 0.6667, 0.2252], ["Si", 0.8333, 0.1667, 0.2252], ["C", 0.1667, 0.6667, 0.2394], ["C", 0.3333, 0.0, 0.2394], ["C", 0.1667, 0.1667, 0.2394], ["C", 0.3333, 0.5, 0.2394], ["C", 0.5, 0.8333, 0.2394], ["C", 0.5, 0.3333, 0.2394], ["C", 0.6667, 0.6667, 0.2394], ["C", 0.8333, 0.0, 0.2394], ["C", 0.6667, 0.1667, 0.2394], ["C", 0.8333, 0.5, 0.2394], ["C", 0.0, 0.8333, 0.2394], ["C", 0.0, 0.3333, 0.2394], ["H", 0.1667, 0.6667, 0.2633], ["H", 0.3333, 0.0, 0.2633], ["H", 0.1667, 0.1667, 0.2633], ["H", 0.3333, 0.5, 0.2633], ["H", 0.5, 0.8333, 0.2633], ["H", 0.5, 0.3333, 0.2633], ["H", 0.6667, 0.6667, 0.2633], ["H", 0.8333, 0.0, 0.2633], ["H", 0.6667, 0.1667, 0.2633], ["H", 0.8333, 0.5, 0.2633], ["H", 0.0, 0.8333, 0.2633], ["H", 0.0, 0.3333, 0.2633], ["O", 0.1645, 0.8103, 0.6525], ["Al", 0.5181, 0.9291, 0.6823], ["O", 0.4374, 0.6638, 0.9159], ["O", 0.0275, 0.0257, 0.9671], ["O", 0.6423, 0.3154, 0.8067], ["O", 0.682, 0.6757, 0.901], ["O", 0.451, 0.0449, 0.8627], ["O", 0.6829, 0.3467, 0.6501], ["O", 0.1477, 0.0069, 0.6927], ["O", 0.7387, 0.9544, 0.9139], ["O", 0.1765, 0.2375, 0.7613], ["O", 0.0562, 0.1751, 0.848], ["O", 0.0207, 0.4327, 0.7602], ["Al", 0.7038, 0.1947, 0.8302], ["Y", 0.0853, 0.7887, 0.7975], ["Al", 0.3018, 0.8738, 0.8544], ["O", 0.1323, 0.8687, 0.8595], ["O", 0.683, 0.8891, 0.6489], ["Al", 0.2919, 0.5868, 0.8293], ["O", 0.3715, 0.9427, 0.7023], ["O", 0.1691, 0.3548, 0.9642], ["Al", 0.4886, 0.1462, 0.9419], ["O", 0.8305, 0.5112, 0.9102], ["O", 0.4694, 0.9947, 0.6503], ["Al", 0.9841, 0.872, 0.7092], ["Al", 0.3286, 0.3947, 0.7769], ["Al", 0.1389, 0.1511, 0.6693], ["Y", 0.698, 0.7881, 0.8353], ["O", 0.8182, 0.6441, 0.6495], ["O", 0.7466, 0.3498, 0.857], ["O", 0.8867, 0.4279, 0.6989], ["Al", 0.0219, 0.3432, 0.9385], ["Al", 0.242, 0.325, 0.8496], ["O", 0.8993, 0.295, 0.8203], ["Al", 0.9758, 0.4487, 0.7983], ["O", 0.4676, 0.9047, 0.7609], ["O", 0.6728, 0.5674, 0.8481], ["Al", 0.2876, 0.5687, 0.8881], ["O", 0.9789, 0.9049, 0.7492], ["Al", 0.3519, 0.6006, 0.6857], ["O", 0.3372, 0.1603, 0.9645], ["Al", 0.3932, 0.1527, 0.8804], ["O", 0.8779, 0.1633, 0.9603], ["Al", 0.9621, 0.2644, 0.8574], ["O", 0.6384, 0.1842, 0.9133], ["O", 0.311, 0.4245, 0.815], ["Al", 0.7933, 0.829, 0.7629], ["Al", 0.828, 0.5271, 0.7209], ["O", 0.9168, 0.5674, 0.8137], ["Al", 0.5306, 0.5178, 0.7278], ["O", 0.4888, 0.4005, 0.7605], ["Al", 0.4615, 0.88, 0.8008], ["Y", 0.1164, 0.3502, 0.7248], ["O", 0.3034, 0.7083, 0.8632], ["Al", 0.7016, 0.3496, 0.8937], ["O", 0.3297, 0.0734, 0.916], ["O", 0.3421, 0.6581, 0.6495], ["O", 0.1011, 0.0004, 0.8057], ["O", 0.4947, 0.7674, 0.6994], ["Al", 0.6192, 0.7666, 0.9248], ["O", 0.966, 0.4613, 0.9618], ["O", 0.1805, 0.4746, 0.9188], ["O", 0.7944, 0.7723, 0.7979], ["Al", 0.6282, 0.3433, 0.7678], ["Al", 0.8368, 0.3365, 0.6654], ["O", 0.165, 0.5855, 0.8036], ["Al", 0.8399, 0.0265, 0.6732], ["O", 0.1855, 0.3164, 0.6493], ["O", 0.7074, 0.8396, 0.9617], ["O", 0.6519, 0.7017, 0.7386], ["O", 0.8373, 0.1845, 0.6495], ["O", 0.7839, 0.5057, 0.7575], ["Al", 0.6501, 0.0574, 0.763], ["O", 0.5309, 0.3414, 0.8916], ["O", 0.2755, 0.1774, 0.8575], ["Al", 0.3262, 0.9154, 0.7419], ["O", 0.6569, 0.3355, 0.9621], ["Al", 0.1384, 0.0602, 0.768], ["O", 0.9748, 0.6972, 0.7049], ["O", 0.9036, 0.8886, 0.8569], ["O", 0.6402, 0.2035, 0.7505], ["O", 0.1502, 0.4378, 0.8575], ["Al", 0.6711, 0.8577, 0.7169], ["Al", 0.7458, 0.1101, 0.8992], ["Al", 0.3274, 0.5325, 0.946], ["O", 0.3069, 0.8722, 0.8148], ["O", 0.32, 0.6664, 0.966], ["O", 0.7434, 0.9629, 0.7528], ["O", 0.1619, 0.8596, 0.9625], ["Al", 0.743, 0.4704, 0.8294], ["O", 0.9851, 0.021, 0.6476], ["Al", 0.6613, 0.5017, 0.6651], ["O", 0.8307, 0.8807, 0.6975], ["Al", 0.8815, 0.9939, 0.9423], ["O", 0.009, 0.9539, 0.9184], ["O", 0.839, 0.6522, 0.9637], ["Al", 0.5609, 0.5151, 0.881], ["Al", 0.2814, 0.9803, 0.6725], ["O", 0.1807, 0.5708, 0.6994], ["O", 0.4705, 0.7333, 0.8167], ["O", 0.6942, 0.025, 0.6974], ["Al", 0.1949, 0.5941, 0.7638], ["O", 0.5123, 0.4968, 0.6492], ["O", 0.2735, 0.0277, 0.7574], ["Al", 0.1729, 0.0097, 0.9429], ["O", 0.4734, 0.5133, 0.9624], ["O", 0.3877, 0.483, 0.8718], ["Al", 0.0594, 0.6163, 0.6816], ["O", 0.5032, 0.0175, 0.963], ["Y", 0.9287, 0.7641, 0.8907], ["Al", 0.0873, 0.0221, 0.8453], ["O", 0.7617, 0.1139, 0.8601], ["O", 0.3117, 0.5294, 0.7575], ["O", 0.0136, 0.1703, 0.6941], ["O", 0.9284, 0.2582, 0.9031], ["O", 0.3732, 0.4669, 0.7052], ["O", 0.6577, 0.4931, 0.7039], ["O", 0.1823, 0.745, 0.7546], ["Al", 0.8225, 0.4951, 0.9489], ["O", 0.9913, 0.496, 0.6485], ["O", 0.2993, 0.1342, 0.65], ["O", 0.6328, 0.0433, 0.8042]]}, "definitions": "The barrier for holes is the channel's valence edge less the insulator's, and that for electrons is the insulator's conduction edge less the channel's. By our own rule, the glass's valence edge passes over one filled level for every 20 anions, which in oxides usually puts it 0.2 to 0.7 eV under the highest, and with nitrogen can put it further. Its conduction edge passes over up to as many empty levels that are spread over fewer than ten atoms.", "run_times": ["r²SCAN and HSE06 on the channel's crystal (8 atoms): 8 s on 16 vCPUs (Intel Xeon).", "melt, quench and vibrations of the glass with PET-MAD, 6 runs (120 atoms): 1,290 to 1,602 s each on 4 vCPUs (Intel Xeon).", "r²SCAN relaxation of the glass in the DFT code, 6 runs (120 atoms): 128 to 296 s each on 16 vCPUs (AMD EPYC, Intel Xeon).", "levels of the glass in the DFT code, once with HSE06 and twice with dielectric-dependent PBE0, 6 runs (120 atoms): 147 to 430 s each on 16 vCPUs (AMD EPYC, Intel Xeon).", "melt and quench of the insulator on the channel with PET-MAD, 10 runs (290 atoms): 771 to 1,997 s each on 16 vCPUs (AMD EPYC, Intel Xeon).", "r²SCAN relaxation of the stack in the DFT code, 10 runs (386 atoms): 148 to 432 s each on 16 vCPUs (AMD EPYC, Intel Xeon)."]}